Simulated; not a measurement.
{"property": "formation energy and charge levels of a defect in a 2D semiconductor or insulator", "host": "monolayer SnS₂ (1T)", "formula": "SnS2", "defect": "Ta on a site of Sn", "symbol": "Ta_Sn", "series": ["Atoms on a site of Sn, in monolayer SnS₂, with what is put in changing", "Monolayers with Ta on the site of a cation, with the host changing"], "method": "Plane-wave PAW DFT in our DFT code, on a free-standing monolayer that repeats only in its plane, with no symmetry and no vibrations. r²SCAN+rVV10 made 58 rough relaxations in a cell of 36 sites at one k-point, from different sites, remade bonds, random moves and net spins, and from the lowest neutral shapes among 120 relaxations in a learned potential. The search had no starts from the learned potential PET-MAD. In 3,051 other cases its starts gave a neutral form over 0.1 eV (4% of a typical gap) below the other first starts' in 1.0%, and such a form of another defect in 2.4%. That test covered only neutral states. r²SCAN+rVV10 relaxed the lowest few at each charge in the main cell of 108 sites at Γ, and HSE06, which has no dispersion here, relaxed the lowest few of those, and each charge's shape at the next. r²SCAN+rVV10 also tried HSE06's lowest. rev-vdW-DF2 relaxed only r²SCAN+rVV10's lowest, or failing that HSE06's. Each of these three functionals has its own lattice, which is held. Forces were brought under 0.025 eV/Å. The charges from −2 to +2 were tried. The screened hybrid is a single point on HSE06's structure. It is r²SCAN with a share of exact exchange that follows the sheet's calculated screening, from 13% at short range to 100% at long range. Spin–orbit coupling is only in the values that name it, which are single points with any moment along the normal. Each listed charge's lowest state in the main cell was tested by our DFT code's search for lower electronic states. A charged cell is corrected to a lone defect by our own form of the dielectric-slab correction (after Komsa and others, Phys. Rev. X 4, 031044), with r²SCAN+rVV10's static polarisabilities and the far atoms' potentials.", "lab_check_and_known_error": "This kind missed its lab check for levels, sites and ionisation energies, and passed it for the type of doping. The levels were measured by tunnelling in Mo and W dichalcogenides on substrates, while these sheets are free, and are themselves uncertain by 0.1 to 0.35 eV. With spin–orbit shifts added, HSE06's one-electron levels missed 21 measured depths by 0.30 eV on average (14% of the gap, against a mark of 10%), mostly by being shallower, and ordered 87% of clearly different pairs rightly. Its charge transition levels missed 12 by 0.29 eV (15%), the screened hybrid's by 0.27 (14%), and both ordered only 55% rightly. HSE06 had the measured type of doping in 24 of 26 cases, and the site, shape or spin in 10 of 14, some of them measured on thicker crystals, and two hosts' ionisation energies missed by 3% on average. Before doubtful measurements were set aside those were 25 of 29, 10 of 15 and, for three hosts, 6%. No formation energy was checked against a measurement. In r²SCAN+rVV10, and mostly in Mo and W dichalcogenides, a cell about twice as large moved formation energies and levels by 0.02 eV on average (under 1% of the mean energy or gap), though a shallow carrier's can move by 0.2. In that functional VASP repeated 49 formation energies to 0.02 eV on average (0.7% of their mean size), and 99 levels to under 0.01 eV (0.3% of the gap). In 59 cases from across this kind, a search with three times the starts found an HSE06 state that was over 0.1 eV lower (4% of a typical gap) at 10 of 195 charges, by up to 0.85 eV, though at none in a Mo or W dichalcogenide.", "definitions": "A defect counts as named while its guests stay near their sites and no other atom leaves its own by most of a bond. Other defects of the same atoms, such as swaps, weren't searched in full. Charge transition levels are thermodynamic, between the lowest shapes and spins found at each charge, and include the weakly screened energy of charging a sheet in vacuum. Of the band gaps, only the screened hybrid's and G₀W₀'s have that energy too, so a level just beyond another method's edge (a negative depth) can be inside a free sheet's gap. The screened hybrid's depths can be a few tenths of an eV too large, as its gap is mostly wider than G₀W₀'s and lacks spin–orbit coupling. A substrate or a dielectric would narrow the gap, and make donors and acceptors shallower. A carrier spreads over the cell if its mean weight on the outer half of the atoms is over 60% of that on all. A charge that is only such a carrier isn't counted, and a method that doesn't hold a charge has no value for its levels. A defect that is positive at mid-gap acts as a donor, and one that is negative as an acceptor, while a neutral one may still be a deep trap. There two charges are given where a level lies within 0.1 eV, and a neutral defect's spread carrier counts as given up. The screening length is 2π times the in-plane polarisability. One-electron levels are Kohn–Sham eigenvalues above that method's valence band, aligned by the far atoms with no charge correction. They're among the ten bands on either side of the last filled one, less those that spread over the cell. Without spin or spin–orbit coupling each holds two electrons. HSE06's solid reservoirs have r²SCAN+rVV10's cells, which are scaled to its own minimum unless they hold layers, chains or molecules. In a limit that is rich in one of the host's elements, the monolayer sets the other's, and no further compound is considered. A method in which the monolayer is unstable against its elements has no such limits. Heights count from the bent sheet, and nearest atoms are in Å from the defect's middle, with z along the normal. Moments are Hirshfeld's. A small v is a vacancy.", "notes": ["At the charge +2, r²SCAN+rVV10 didn't hold a further hole at the defect.", "In HSE06 the level to the charge -2 lies well inside the conduction band, and isn't listed."], "host_values": {"lattice_constants_Å": {"HSE06": [3.66], "r²SCAN+rVV10": [3.655], "rev-vdW-DF2": [3.683]}, "bonds_in_HSE06_Å": {"Sn–S": [2.56]}, "band_gap_eV": {"HSE06": 2.52, "screened hybrid": 3.58, "r²SCAN+rVV10": 1.95, "rev-vdW-DF2": 1.48, "r²SCAN+rVV10 with spin–orbit coupling": 1.96, "G₀W₀ from r²SCAN, on HSE06's structure": 3.38}, "valence_band_from_the_vacuum_eV": {"HSE06": -7.44, "screened hybrid": -8.03, "r²SCAN+rVV10": -7.11, "rev-vdW-DF2": -6.95, "r²SCAN+rVV10 with spin–orbit coupling": -7.11}, "static_screening_length_in_r²SCAN+rVV10_Å": 46.2, "carriers_trapped_by_the_perfect_sheet": {"about": "In the same cells and methods, the sheet with no defect was searched for a pair of holes or of electrons that traps itself, from joined atoms and broken bonds, and in HSE06 for a single carrier, from a few distortions. A positive depth means that they are lower trapped than in the band, and a negative one that the state is metastable. No barrier to trapping was calculated, and none of this was checked against a measurement.", "states": [{"carriers": "two holes", "structure_in_HSE06": "Of the host's atoms, these have drawn together: S–S from 3.66 to 2.11 Å. Of the host's atoms, these have drawn apart: S–Sn from 2.56 to 3.73 Å and S–Sn from 2.56 to 3.74 Å. The sheet bends by 0.2 Å across the cell.", "transition": "(+2/0)", "above_the_valence_band_eV": {"HSE06": 0.08, "screened hybrid": 0.51, "r²SCAN+rVV10": -0.37}}]}, "formation_energy_eV_per_formula_unit": {"HSE06": -1.36, "r²SCAN+rVV10": -1.38, "rev-vdW-DF2": -1.11}}, "formation_energy_when_neutral_eV": {"from bcc Ta and α-Sn": {"HSE06": -1.39, "r²SCAN+rVV10": -1.21, "rev-vdW-DF2": -1.32}, "on the two limits": "They are lower bounds, since a guest's own compounds with the host's elements may form first, which can raise them by several eV.", "Sn-rich, with Ta from bcc Ta": {"HSE06": -1.39, "r²SCAN+rVV10": -1.21, "rev-vdW-DF2": -1.32}, "S-rich, with Ta from bcc Ta": {"HSE06": -2.75, "r²SCAN+rVV10": -2.59, "rev-vdW-DF2": -2.43}}, "charge_with_the_Fermi_level_at_mid_gap": {"HSE06": "+1", "screened hybrid": "+1", "r²SCAN+rVV10": "+1", "rev-vdW-DF2": "+1 or 0"}, "charges_stable_within_the_gap": {"HSE06": [1, 0, -1], "screened hybrid": [1, 0, -1]}, "charge_transition_levels": [{"transition": "(+1/0)", "from_the_vacuum_eV": {"HSE06": -6.01, "screened hybrid": -6.08, "r²SCAN+rVV10": -6.02, "rev-vdW-DF2": -6.13, "r²SCAN+rVV10 with spin–orbit coupling": -6.03}, "above_the_valence_band_eV": {"HSE06": 1.44, "screened hybrid": 1.95, "r²SCAN+rVV10": 1.09, "rev-vdW-DF2": 0.81, "r²SCAN+rVV10 with spin–orbit coupling": 1.09}, "below_the_conduction_band_eV": {"HSE06": 1.09, "screened hybrid": 1.63, "r²SCAN+rVV10": 0.86, "rev-vdW-DF2": 0.67, "r²SCAN+rVV10 with spin–orbit coupling": 0.87}}, {"transition": "(0/-1)", "from_the_vacuum_eV": {"HSE06": -5.23, "screened hybrid": -5.26, "r²SCAN+rVV10": -5.3, "rev-vdW-DF2": -5.44, "r²SCAN+rVV10 with spin–orbit coupling": -5.29}, "above_the_valence_band_eV": {"HSE06": 2.22, "screened hybrid": 2.76, "r²SCAN+rVV10": 1.81, "rev-vdW-DF2": 1.5, "r²SCAN+rVV10 with spin–orbit coupling": 1.82}, "below_the_conduction_band_eV": {"HSE06": 0.31, "screened hybrid": 0.82, "r²SCAN+rVV10": 0.14, "rev-vdW-DF2": -0.02, "r²SCAN+rVV10 with spin–orbit coupling": 0.14}}], "agreement_of_the_methods": "HSE06, r²SCAN+rVV10 and rev-vdW-DF2 agree on the sign of the formation energy from the elements, and span 0.18 eV, or 13% of the largest. HSE06, screened hybrid, r²SCAN+rVV10 and rev-vdW-DF2 agree on its charge at mid-gap, though a level lies close to there. From the vacuum, the 4 functionals' (+1/0) levels span 0.12 eV, or 5% of HSE06's gap. From the vacuum, the 4 functionals' (0/-1) levels span 0.21 eV, or 8% of HSE06's gap.", "states": [{"charge": 1, "method": "HSE06", "net_spin_μB": 0, "structure": "One Ta lies 0.47 Å along the normal from a site of Sn, with 6 S at 2.34 (×3) and 2.64 (×3) Å.", "Bader_charges_e": ["Ta +2.28"], "one_electron_levels_in_the_gap_eV": {"HSE06": ["2.08 (×2): empty, 53% on S, 26% on Sn, 21% on Ta"], "r²SCAN+rVV10 with spin–orbit coupling": ["1.49 (×2): empty", "1.54 (×2): empty"]}, "charge_correction_eV": 0.59, "nearest_atoms": ["Ta 0.00 0.00 -0.54", "S -1.68 -0.97 1.25", "S 0.00 1.94 1.25", "S 1.67 -0.97 1.25", "S 0.00 -2.08 -1.60", "S 1.81 1.05 -1.60", "S -1.81 1.05 -1.60", "Sn -1.81 3.21 0.01", "Sn 1.80 3.21 0.02", "Sn -3.68 -0.04 0.01", "Sn 3.68 -0.04 0.02", "Sn 1.88 -3.17 0.02", "Sn -1.88 -3.17 0.02"]}, {"charge": 0, "method": "HSE06", "net_spin_μB": 1, "structure": "One Ta lies 0.18 Å along the normal and 0.06 Å sideways from a site of Sn, with 6 S at 2.42, 2.45 (×2), 2.52 (×2) and 2.60 Å and 6 Sn at 3.61 (×2), 3.68 (×2) and 3.71 (×2) Å.", "largest_moments_μB": ["Ta 0.53", "Sn 0.06", "Sn 0.06"], "Bader_charges_e": ["Ta +2.18"], "one_electron_levels_in_the_gap_eV": {"HSE06": ["1.36: up, filled, 43% on S, 39% on Ta, 18% on Sn", "2.14: up, empty, 51% on S, 26% on Sn, 23% on Ta", "2.24: down, empty, 54% on S, 28% on Sn, 17% on Ta", "2.29: down, empty, 57% on S, 30% on Sn, 12% on Ta"], "r²SCAN+rVV10 with spin–orbit coupling": ["1.30: filled", "1.58: empty", "1.66: empty", "1.71: empty"]}, "nearest_atoms": ["Ta 0.00 0.00 -0.21", "S 0.00 -2.01 -1.55", "S -1.74 -0.94 1.35", "S 1.74 -0.94 1.35", "S 0.00 2.05 1.39", "S 1.81 1.09 -1.44", "S -1.81 1.09 -1.44", "Sn 1.86 -3.09 -0.03", "Sn -1.86 -3.09 -0.02", "Sn -1.82 3.22 0.04", "Sn 1.82 3.22 0.04", "Sn 3.67 0.06 -0.01", "Sn -3.68 0.06 0.00"]}, {"charge": -1, "method": "HSE06", "net_spin_μB": 2, "structure": "One Ta lies on a site of Sn, with 6 S at 2.49 Å and 6 Sn at 3.65 Å.", "largest_moments_μB": ["Ta 0.88", "Sn 0.06", "Sn 0.06", "Sn 0.06", "Sn 0.06", "Sn 0.06", "Sn 0.06"], "Bader_charges_e": ["Ta +2.06"], "one_electron_levels_in_the_gap_eV": {"HSE06": ["1.67 (×2): up, filled, 44% on S, 34% on Ta, 21% on Sn"], "r²SCAN+rVV10 with spin–orbit coupling": ["1.41: filled", "1.50: filled", "1.81: empty"]}, "charge_correction_eV": 0.59, "nearest_atoms": ["Ta 0.00 0.00 0.04", "S 1.78 1.03 -1.37", "S 0.00 -2.05 -1.38", "S -1.77 1.03 -1.38", "S -1.78 -1.03 1.44", "S 1.78 -1.03 1.45", "S 0.00 2.06 1.45", "Sn -1.82 3.16 0.03", "Sn 1.82 -3.16 0.03", "Sn 3.65 0.00 0.03", "Sn 1.82 3.16 0.03", "Sn -1.82 -3.16 0.02", "Sn -3.65 0.00 0.02"], "next_states_found": [{"higher_by_eV": {"HSE06": 0.2}, "net_spin_μB": 0, "structure": "One Ta lies 0.16 Å along the normal and 0.06 Å sideways from a site of Sn, with 6 S at 2.43 (×3), 2.48 (×2) and 2.60 Å and 6 Sn at 3.59 (×2) and 3.69 (×4) Å."}]}], "run_times": ["r²SCAN+rVV10 single point in our DFT code (36 atoms): 12 s on 4 vCPUs (AMD EPYC).", "r²SCAN+rVV10 rough relaxations of the search, up to eight in turn, in our DFT code, 13 runs (36 atoms): 48 to 916 s each on 4 vCPUs (AMD EPYC, AMD EPYC 9755).", "relaxations with a learned potential, and not DFT (36 atoms): 13 s on one shared H100.", "r²SCAN+rVV10 single point in our DFT code, 6 runs (108 atoms): 27 to 171 s each on 16 vCPUs (AMD EPYC, AMD EPYC 9755).", "r²SCAN+rVV10 relaxation in our DFT code, 10 runs (108 atoms): 109 to 446 s each on 16 vCPUs (AMD EPYC 9755, Intel Xeon 6975P-C).", "HSE06 single point in our DFT code (108 atoms): 14 s on one H100.", "HSE06 relaxation in our DFT code, 7 runs (108 atoms): 14 to 29 s each on one H100.", "HSE06 search for a lower electronic state in our DFT code, 5 runs (108 atoms): 29 to 115 s each on one H100.", "r²SCAN+rVV10 search for a lower electronic state in our DFT code, 5 runs (108 atoms): 269 to 562 s each on 16 vCPUs (AMD EPYC 9755, Intel Xeon 6975P-C).", "screened hybrid single point in our DFT code (108 atoms): 26 s on one H200.", "screened hybrid single point with a search for a lower electronic state in our DFT code, 4 runs (108 atoms): 39 to 141 s each on one H100.", "rev-vdW-DF2 single point in our DFT code (108 atoms): 23 s on 16 vCPUs (AMD EPYC).", "rev-vdW-DF2 relaxation with a search for a lower electronic state in our DFT code, 4 runs (108 atoms): 167 to 351 s each on 16 vCPUs (AMD EPYC 9755, Intel Xeon 6975P-C).", "r²SCAN+rVV10 spin–orbit single point in our DFT code (108 atoms): 13 s on one H200.", "r²SCAN+rVV10 spin–orbit single point with a search for a lower electronic state in our DFT code, 4 runs (108 atoms): 16 to 36 s each on one H100."]}